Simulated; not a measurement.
{"formula": "Mg2Pb", "space_group": "Fm-3m", "property": "relaxed structure and ground state", "method": {"name": "PBE0", "program": "dft", "in_general": "The crystal is relaxed with density functional theory in a plane-wave PAW code, using PBE0, a hybrid functional with a quarter of exact exchange, with spin. DFT starts from a learned potential's guess (PET-MAD or PET-OMat) where that lies near the starting structure, and from the starting structure too where the guess goes far. A few collinear magnetic orders are tried wherever a moment survives, and the relaxation keeps the starting symmetry unless such an order lowers it. All this is at 0 K, for perfectly ordered crystals, without zero-point energy, spin–orbit coupling, a Hubbard U or long-range dispersion forces. Here r²SCAN relaxes each crystal first and searches its magnetic orders. PBE0 then relaxes it again on a coarser k-mesh, and its energy is corrected to the usual mesh by the change that r²SCAN shows between the two. In HSE06, where we tested it, that leaves an error of about 2 meV per atom in an insulator, and up to 20 in a metal. Where both functionals give a crystal no moments and a gap of over 0.15 eV, and r²SCAN shows that the coarser mesh displaces its structure, that is corrected in the same way.", "caveats": ["Spin–orbit coupling, which is left out, may narrow or close this gap. In our tests on 186 insulators with lead, pooled over methods from PBE and r²SCAN to hybrids and G₀W₀, it took 0.3 eV off the gap in the median, and up to 1.4."]}, "values": {"volume_Å3_per_atom": 26.53, "density_g_per_cm3": 5.34, "formation_energy_eV_per_atom": -0.166, "band_gap_eV": 0.79, "least_direct_gap_eV": 1.16, "magnetic_order": "none"}, "structure": {"cell": {"a": 6.828}, "sites": [["Mg", "8c", 0.25, 0.25, 0.25], ["Pb", "4a", 0, 0, 0]], "relaxed_in": "PBE0", "starting_structure": "a measured one from the Crystallography Open Database", "before_relaxation": {"space_group": "Fm-3m", "cell": {"a": 6.815}, "sites": [["Mg", "8c", 0.25, 0.25, 0.25], ["Pb", "4a", 0, 0, 0]]}}, "measured": ["Measured at an unlisted temperature: a = 6.815 Å (Fässler and Kronseder, Zeitschrift für Kristallographie - New Crystal Structures 214, 438, 1999; COD 8101623). The relaxed volume is 0.6% larger."], "notes_on_the_results": {"notes": ["Relaxed Mg₂Pb: space group Fm-3m, 3 atoms in the primitive cell, 26.53 Å³ per atom, 5.34 g/cm³", "Neighbours: Mg has 4 Pb at 2.96 Å and 6 Mg at 3.41 Å. Pb has 8 Mg at 2.96 Å [cube].", "Formation energy: −0.166 eV per atom, from hcp Mg (space group P6_3/mmc) and fcc Pb (space group Fm-3m).", "Magnetism: no moments.", "r²SCAN had relaxed the crystal to 26.53 Å³ per atom.", "Band gap (PBE0): 0.79 eV, indirect, from Γ to X. The least direct gap is 1.16 eV, at Γ. Spin–orbit coupling, which is left out, may narrow or close this gap. In our tests on 186 insulators with lead, pooled over methods from PBE and r²SCAN to hybrids and G₀W₀, it took 0.3 eV off the gap in the median, and up to 1.4. On this structure r²SCAN's gap is 0.26 eV, and its least direct gap is 0.67 eV."]}, "run_times": {"this_calculation": ["r²SCAN single point, 5 runs (3 atoms): from 3 s (5×5×5 k-mesh, light settings) to 9 s (5×5×5 k-mesh, spin-polarised) on 4 vCPUs (Intel Xeon), summing to 30 s.", "r²SCAN relaxation (3 atoms, 6×6×6 k-mesh, 3 steps): 11 s on 4 vCPUs (Intel Xeon).", "PBE0 relaxation (3 atoms, 5×5×5 k-mesh, 2 steps): 8 s on 16 vCPUs (Intel Xeon).", "r²SCAN single point with band energies, 4 runs (3 atoms, 7×7×7 k-mesh): from 6 s (bands at 26 k-points) to 7 s (bands at 15 k-points) on 4 vCPUs (Intel Xeon), summing to 27 s.", "PBE0 single point (3 atoms, 6×6×6 k-mesh): 26 s on 16 vCPUs (Intel Xeon).", "PBE0 single point with band energies (3 atoms, 6×6×6 k-mesh, bands at 2 k-points): 51 s on 16 vCPUs (Intel Xeon).", "Together these used 27 vCPU-minutes."]}}